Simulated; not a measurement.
{"formula": "La3Os2O10", "space_group": "C2/m", "property": "surface energy and band edges", "of": {"face": "(0 0 1)", "terminations": ["O, with 2 La at 0.18 Å, O at 0.32 Å, O at 1.51 Å, 2 O at 1.97 Å, Os at 2.19 Å, O at 2.67 Å and La at 3.27 Å beneath it as cut", "O, with 2 O at 0.43 Å, Os at 0.65 Å and O at 1.09 Å beneath it as cut"]}, "method": {"name": "r²SCAN on a slab", "program": "dft"}, "notes": ["The cut breaks 25.4 La–O (2.48 to 3.15 Å) and 3.2 Os–O (1.96 Å) bonds per nm², for the two new faces together.", "The slab's two sides differ, so its energy and stress are their means, and any pair of numbers is in the order of the terminations.", "The slab is bare and stoichiometric. A learned potential (PET-OMat) chose its cut.", "The values leave out spin–orbit coupling.", "The remaining notes are on the crystal's structure and ground state.", "The magnetic orders were compared without spin–orbit coupling, which is strong on Os, and can change which is lowest.", "r²SCAN can choose the wrong magnetic order, or give one to a crystal that really has none."], "caution": "Some of these results are doubtful; see the notes after them.", "structure": {"cell": {"a": 7.908, "b": 7.972, "c": 6.967, "beta": 115.77}, "sites": [["La", "2a", 0, 0, 0], ["La", "4h", 0, 0.2576, 0.5], ["Os", "4i", 0.3674, 0, 0.8232], ["O", "4i", 0.0974, 0, 0.7174], ["O", "4i", 0.3255, 0, 0.5258], ["O", "4i", 0.3587, 0, 0.1033], ["O", "8j", 0.1383, 0.263, 0.2113]], "relaxed_in": "r²SCAN", "starting_structure": "a measured one from the Crystallography Open Database", "slab": {"atoms": 90, "thickness_A": 18.8, "surface_cell": {"a": 5.62, "b": 11.23, "gamma": 90.5}}}, "values": {"mean_surface_energy_J_per_m2": null, "ionisation_energy_eV": null, "electron_affinity_eV": null}, "ground_state": {"method": "r²SCAN", "program": "dft", "energy_above_hull_meV_per_atom": 0, "magnetic_order": "antiferromagnetic"}, "notes_on_the_results": {"notes": ["As cut, the slab has an electric field inside, from a polar cut or from charge that passes between its sides, and it wasn't relaxed. Another termination of this face needn't have one. Such a field tilts a slab's levels, and makes its energy depend on its thickness. So its figures are unreliable, and none is given as a value.", "The remaining notes are on the crystal's structure and ground state.", "In its magnetic order, a distortion shifts atoms by up to 0.03 Å, which is averaged out in the structure that is given.", "Without a U, the gap in r²SCAN of a compound with moments on an open d shell can be several times too narrow."], "on_the_method": {"known_error": "None applies, since it gives no value."}}, "run_times": {"this_property": ["The learned potential PET-OMat, first guess at the structure, which DFT may not use (30 atoms): 15 s on 4 vCPUs (AMD EPYC).", "The learned potential PET-OMat, screening and relaxations of candidate slabs, 4 runs: from 2.1 min (at most 96 atoms, 1 face) to 8.5 min (at most 96 atoms, 8 faces) on 16 vCPUs (AMD EPYC), summing to 21 min.", "r²SCAN single point, 28 runs (spin-polarised): from 26 s (30 atoms, 12 k-points, cell with vacuum) to 15 min (90 atoms, 30 k-points, cell with vacuum) on 16 vCPUs (AMD EPYC), summing to 2.4 h.", "r²SCAN single point, 7 runs (spin-polarised): from 4.9 min (60 atoms, 350 k-points) to 25 min (150 atoms, 30 k-points, cell with vacuum) on 32 vCPUs (AMD EPYC), summing to 1.7 h.", "r²SCAN relaxation in a fixed cell, 12 runs (spin-polarised, cell with vacuum): from 73 s (30 atoms, 16 k-points, 7 steps) to 27 min (150 atoms, 6 k-points, 15 steps) on 16 vCPUs (AMD EPYC), summing to 1.8 h.", "r²SCAN relaxation in a fixed cell, 3 runs (spin-polarised, cell with vacuum): from 7.7 min (120 atoms, 21 k-points, 7 steps) to 20 min (150 atoms, 16 k-points, 11 steps) on 32 vCPUs (AMD EPYC), summing to 46 min.", "r²SCAN single point with band energies, 3 runs (spin-polarised, cell with vacuum): from 12 min (120 atoms, 50 k-points, bands at 22 k-points) to 23 min (150 atoms, 30 k-points, bands at 14 k-points) on 32 vCPUs (AMD EPYC), summing to 56 min.", "r²SCAN single point with band energies, 2 runs (30 atoms, bands at 1 k-point, spin-polarised): 15 s (18 k-points) and 33 s (60 k-points) on 16 vCPUs (AMD EPYC).", "HSE06 single point with band energies (30 atoms, 18 k-points, bands at 5 k-points, spin-polarised): 93 s on 16 vCPUs (AMD EPYC).", "HSE06 single point, 5 runs (spin-polarised, cell with vacuum): from 3.7 min (30 atoms, 12 k-points) to 20 min (90 atoms, 4 k-points) on 16 vCPUs (AMD EPYC), summing to 59 min.", "Together these used 198 vCPU-hours.", "These runs were for 6 cuts of its faces together."]}}